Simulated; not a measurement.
{"material": "amorphous SiO₂/largely crystalline HfO₂ with an oxide layer of 75% In and 25% Ta", "family": "dipole layers between amorphous silica and largely crystalline hafnia", "design": {"dopant": "Ta", "codopant": "In", "share": 75}, "added_cations_1e14_per_cm2": {"In": 5.44, "Ta": 1.81}, "method": "Learned potentials made this structure. NEP89 quenched the two films, and PET-MAD relaxed them, and then, with every mass set to 25 u, melted the middle of the stack at 5000 K, held it at 3200 K for 4.5 ps, cooled it to 1400 K in 9 ps and then to 100 K, and relaxed it. r²SCAN at 500 eV (PAW, Γ point, dipole correction) then relaxed it for up to 12 steps, towards 0.12 eV/Å. Atoms tagged 0 stayed where the potentials put them, and those tagged 2 moved as one body. The undoped stacks' and crystalline oxides' values were calculated beforehand in the DFT code, with the same PAW files. A threshold shift is the vacuum step of a blank, which is the same stack with a layer of HfO₂, less this stack's.", "check_against_measurements": "This method missed its check: for six elements, differences between mean shifts were 0.32 V off, where 0.25 was allowed and predicting no change gives 0.44. That supports a large change's direction, and not its size. The other quantities are unchecked. No measured shift was compared for In.", "limits": "There is no silicon channel, gate metal or fixed charge, and the layer was put at the interface by hand. The potentials have no explicit long-range electrostatics. PET-MAD's energies favour large dipoles more than r²SCAN's do, so it probably exaggerates differences between layers. The slab's free faces can set its gap. The melt's height is fixed by an assumed volume for each oxide, which the added thickness mostly repeats.", "note": "This is one small glass. Its step scatters from glass to glass by 0.6 to 1.2 V, depending on the layer, so only the mean of many is a prediction. A state's shares are as the DFT code divides it among the atoms, and another division would give other shares.", "zero_of_the_shifts": "The blank only adds HfO₂ to HfO₂, which should shift nothing, yet its vacuum step lies 0.26 ± 0.05 V from that of the stack with no layer, for an unknown cause. So the zero of these shifts is unsure by about that much, and those from the blank were mostly more negative than the measured ones. This layer's mean shift is negative from the blank and positive from the stack with no layer, so the calculation doesn't show which way it moves a threshold.", "threshold_shift_of_all_cells_V": {"mean": -0.159, "standard_error": 0.066, "cells": 127, "mean_from_the_stack_with_no_layer": 0.106}, "r2SCAN": {"vacuum_step_hafnia_less_silica_eV": -0.532, "slab_gap_eV": 2.896, "highest_filled_state_shares": {"O": 0.95, "Si": 0.0, "Hf": 0.05, "Ta": 0.0, "In": 0.0}, "lowest_empty_state_shares": {"O": 0.53, "Si": 0.01, "Hf": 0.1, "Ta": 0.04, "In": 0.32}, "threshold_shift_V": -0.475, "largest_force_left_eV_per_angstrom": 0.216, "dopants": {"In": {"effective_coordination_number": 4.61, "oxygen_bond_angstrom": 2.126, "share_of_its_oxygens_on_Si": 0.27, "share_of_its_oxygens_on_Hf": 0.81}, "Ta": {"effective_coordination_number": 4.35, "oxygen_bond_angstrom": 1.891, "share_of_its_oxygens_on_Si": 0.11, "share_of_its_oxygens_on_Hf": 0.67}}, "Si_O_Si_bridges": 43, "oxygens_on_one_Si": 10, "O_O_bonds": 0}, "structure_from_the_learned_potentials": {"cell_angstrom": [10.5, 10.5, 29.0], "elements": "O Si O Si O O O O O O Si O Si O O O O Si O Si O O O Si O O Si O O O O Si Si Si O O Si O Si O O O O O O O Si Si Si O Si O Si Si O Si O O O O Si O Si Si O O O O O O Si O O Hf O O Hf Hf Hf Hf O Hf O O Hf O Hf Hf Hf Hf O Hf O O O Hf O O Hf Hf O O O O O O O O O O O Hf Hf O O O O O Hf O Hf Hf O Hf Hf O O O Hf O O O O O O O Hf O O O O O O O Ta In O O In In O In O O In O O O Ta O O In O O O O", "tags": "0111001110100100101001000110011000001110001100011101000001111011111110112112122221121222211112211221122221221212112122212112111222211211111212111111111111111111111111", "positions_angstrom": [[3.092, 1.121, 7.694], [8.998, 7.936, 11.563], [5.375, 6.154, 9.927], [5.596, 9.525, 10.744], [2.183, 6.984, 5.903], [3.866, 6.94, 7.943], [1.653, 2.216, 9.663], [10.184, 7.555, 10.522], [5.646, 8.281, 11.822], [9.058, 6.115, 8.612], [2.63, 9.824, 10.847], [5.565, 9.463, 7.536], [1.804, 0.98, 8.659], [0.493, 5.067, 10.11], [3.583, 2.873, 5.88], [0.832, 9.074, 6.541], [9.115, 1.301, 10.195], [8.568, 6.41, 7.102], [1.76, 10.109, 9.517], [7.041, 9.083, 8.097], [3.903, 4.361, 8.177], [9.318, 7.52, 13.109], [1.005, 6.893, 8.214], [4.42, 4.039, 6.663], [9.868, 6.897, 6.212], [7.758, 7.029, 11.009], [5.529, 1.968, 11.042], [9.535, 0.22, 5.533], [8.294, 2.97, 8.162], [10.422, 0.659, 12.691], [4.154, 2.137, 10.196], [8.001, 0.454, 6.066], [0.483, 0.132, 6.268], [3.167, 1.306, 6.089], [6.786, 10.088, 5.328], [8.024, 4.979, 6.479], [1.737, 4.931, 11.14], [1.389, 5.621, 12.558], [8.572, 3.289, 12.616], [7.524, 7.674, 7.343], [7.779, 2.079, 5.887], [0.487, 0.898, 7.715], [6.756, 9.097, 9.679], [0.223, 2.852, 15.647], [7.997, 10.326, 7.595], [5.934, 3.531, 6.869], [3.774, 6.914, 6.299], [8.226, 2.64, 9.785], [2.702, 2.156, 10.897], [2.051, 8.61, 11.67], [7.532, 3.424, 6.811], [4.098, 9.512, 10.199], [3.947, 5.738, 9.05], [5.308, 9.598, 5.938], [4.627, 8.132, 5.587], [0.841, 7.464, 6.69], [4.285, 0.281, 5.521], [6.64, 2.406, 9.974], [5.947, 6.096, 12.624], [8.711, 9.548, 11.573], [9.108, 0.626, 11.7], [4.343, 5.45, 5.835], [10.447, 6.418, 9.379], [6.175, 6.792, 11.198], [8.57, 3.732, 11.008], [9.456, 5.618, 15.025], [2.295, 3.495, 11.692], [2.936, 5.672, 10.309], [5.883, 0.422, 11.447], [1.712, 0.873, 5.456], [8.96, 7.171, 14.665], [5.259, 2.773, 12.373], [3.749, 2.964, 21.665], [5.419, 7.595, 14.29], [4.294, 1.611, 15.059], [8.95, 8.21, 23.62], [0.307, 9.095, 17.079], [10.246, 2.959, 23.248], [2.335, 8.211, 22.147], [4.998, 2.959, 23.25], [6.47, 9.959, 21.858], [8.538, 6.44, 19.326], [6.6, 1.826, 17.342], [8.999, 6.458, 21.662], [8.614, 9.837, 19.446], [8.949, 1.212, 23.62], [10.246, 6.458, 23.248], [10.248, 9.958, 23.249], [7.583, 1.209, 22.144], [2.892, 6.202, 16.194], [4.814, 7.153, 16.211], [3.055, 2.972, 19.241], [1.873, 7.532, 17.348], [8.998, 9.958, 21.663], [3.7, 8.212, 23.623], [0.776, 4.684, 14.474], [4.907, 7.371, 19.151], [3.7, 4.716, 23.624], [2.334, 4.712, 22.148], [5.91, 8.022, 17.659], [7.512, 4.797, 19.966], [0.891, 4.71, 23.67], [3.7, 1.212, 23.622], [8.95, 4.711, 23.621], [1.221, 6.461, 21.859], [3.828, 8.868, 14.22], [9.0, 2.96, 21.662], [6.143, 8.208, 23.668], [7.766, 1.255, 19.913], [6.472, 2.959, 21.859], [7.038, 9.627, 18.202], [4.998, 9.958, 23.249], [7.477, 0.27, 16.567], [7.682, 8.134, 20.079], [6.142, 1.209, 23.671], [7.393, 6.545, 17.664], [1.221, 2.96, 21.861], [1.221, 9.961, 21.86], [7.584, 4.709, 22.144], [9.5, 8.251, 15.707], [2.333, 1.211, 22.148], [10.492, 3.832, 17.552], [1.131, 2.91, 18.73], [7.583, 8.21, 22.145], [3.072, 9.855, 19.246], [1.113, 5.044, 16.547], [4.314, 9.58, 17.689], [3.749, 9.961, 21.664], [4.997, 6.459, 23.248], [6.47, 6.459, 21.858], [3.75, 6.462, 21.664], [8.397, 3.785, 17.516], [3.601, 4.701, 17.365], [0.892, 8.21, 23.672], [10.088, 3.344, 13.276], [2.808, 1.179, 20.061], [7.077, 2.92, 18.981], [2.646, 4.932, 19.959], [3.546, 2.066, 17.527], [0.892, 1.209, 23.672], [2.314, 8.209, 20.076], [6.142, 4.708, 23.67], [1.559, 10.178, 18.138], [9.292, 0.02, 17.599], [4.012, 3.18, 16.083], [4.14, 10.243, 15.744], [7.586, 4.048, 13.66], [1.451, 6.67, 14.803], [5.421, 4.357, 13.485], [2.407, 7.46, 13.212], [8.138, 1.688, 12.511], [4.789, 5.565, 19.935], [5.653, 4.138, 15.577], [2.63, 0.743, 11.707], [1.42, 6.602, 19.232], [2.754, 3.972, 14.899], [6.198, 9.424, 15.646], [9.919, 8.243, 18.81], [10.356, 1.282, 14.537], [3.987, 6.173, 14.12], [0.794, 10.482, 15.424], [7.604, 4.886, 15.855], [7.327, 6.908, 14.837], [5.187, 3.609, 19.304], [10.248, 5.464, 18.891], [8.655, 0.938, 15.055]]}, "structure_after_r2SCAN": {"cell_angstrom": [10.5, 10.5, 29.0], "elements": "O Si O Si O O O O O O Si O Si O O O O Si O Si O O O Si O O Si O O O O Si Si Si O O Si O Si O O O O O O O Si Si Si O Si O Si Si O Si O O O O Si O Si Si O O O O O O Si O O Hf O O Hf Hf Hf Hf O Hf O O Hf O Hf Hf Hf Hf O Hf O O O Hf O O Hf Hf O O O O O O O O O O O Hf Hf O O O O O Hf O Hf Hf O Hf Hf O O O Hf O O O O O O O Hf O O O O O O O Ta In O O In In O In O O In O O O Ta O O In O O O O", "tags": "0111001110100100101001000110011000001110001100011101000001111011111110112112122221121222211112211221122221221212112122212112111222211211111212111111111111111111111111", "positions_angstrom": [[3.092, 1.121, 7.694], [8.998, 7.82, 11.468], [5.407, 6.062, 9.84], [5.568, 9.409, 10.762], [2.183, 6.984, 5.903], [3.866, 6.94, 7.943], [1.66, 2.222, 9.664], [10.238, 7.553, 10.472], [5.673, 8.113, 11.775], [9.058, 6.115, 8.612], [2.62, 9.824, 10.896], [5.565, 9.463, 7.536], [1.804, 0.98, 8.659], [0.516, 5.068, 10.138], [3.583, 2.873, 5.88], [0.832, 9.074, 6.541], [9.163, 1.151, 10.068], [8.568, 6.41, 7.102], [1.77, 10.127, 9.55], [7.041, 9.083, 8.097], [3.903, 4.361, 8.177], [9.265, 7.24, 12.961], [1.005, 6.893, 8.214], [4.42, 4.039, 6.663], [9.868, 6.897, 6.212], [7.784, 6.972, 10.805], [5.557, 1.808, 10.942], [9.535, 0.22, 5.533], [8.294, 2.97, 8.162], [10.652, 0.423, 12.314], [4.169, 2.068, 10.138], [8.001, 0.454, 6.066], [0.483, 0.132, 6.268], [3.167, 1.306, 6.089], [6.786, 10.088, 5.328], [8.024, 4.979, 6.479], [1.786, 4.992, 11.15], [1.476, 5.678, 12.58], [8.658, 3.12, 12.5], [7.524, 7.674, 7.343], [7.779, 2.079, 5.887], [0.487, 0.898, 7.715], [6.731, 9.08, 9.669], [0.8, 2.048, 15.146], [7.997, 10.326, 7.595], [5.934, 3.531, 6.869], [3.774, 6.914, 6.299], [8.209, 2.454, 9.705], [2.738, 2.172, 10.872], [2.034, 8.675, 11.803], [7.532, 3.424, 6.811], [4.061, 9.401, 10.242], [3.947, 5.738, 9.05], [5.308, 9.598, 5.938], [4.627, 8.132, 5.587], [0.841, 7.464, 6.69], [4.285, 0.281, 5.521], [6.665, 2.019, 9.801], [6.156, 5.898, 12.478], [8.689, 9.418, 11.563], [9.2, 0.464, 11.553], [4.343, 5.45, 5.835], [10.461, 6.39, 9.361], [6.236, 6.668, 11.09], [8.47, 3.551, 10.908], [9.638, 5.306, 14.845], [2.385, 3.544, 11.655], [2.945, 5.747, 10.299], [5.816, 0.294, 11.5], [1.712, 0.873, 5.456], [8.94, 6.751, 14.482], [5.482, 2.754, 12.176], [3.997, 1.801, 21.269], [5.588, 7.321, 14.126], [4.355, 1.108, 14.622], [9.198, 7.048, 23.223], [0.748, 8.015, 16.673], [10.494, 1.796, 22.851], [2.583, 7.049, 21.75], [5.246, 1.797, 22.853], [6.718, 8.797, 21.461], [8.839, 5.294, 19.036], [7.029, 0.721, 16.926], [9.247, 5.296, 21.266], [9.035, 8.761, 19.055], [9.197, 0.05, 23.223], [10.494, 5.296, 22.851], [10.496, 8.796, 22.852], [7.831, 0.047, 21.748], [3.268, 5.563, 15.909], [5.106, 6.504, 16.022], [3.342, 1.792, 18.925], [2.387, 6.642, 17.322], [9.246, 8.796, 21.266], [3.948, 7.05, 23.227], [0.912, 4.425, 14.196], [5.121, 6.446, 18.968], [3.948, 3.554, 23.227], [2.582, 3.55, 21.752], [6.241, 7.083, 17.556], [7.836, 3.639, 19.579], [1.139, 3.547, 23.274], [3.948, 0.05, 23.226], [9.198, 3.549, 23.224], [1.469, 5.299, 21.462], [4.012, 8.567, 14.37], [9.248, 1.797, 21.265], [6.391, 7.046, 23.271], [8.016, 0.125, 19.525], [6.72, 1.796, 21.462], [7.59, 8.547, 17.701], [5.246, 8.796, 22.852], [8.104, -0.767, 16.141], [7.964, 7.034, 19.646], [6.39, 0.047, 23.274], [7.601, 5.462, 17.4], [1.469, 1.797, 21.464], [1.469, 8.799, 21.463], [7.832, 3.547, 21.748], [9.403, 7.919, 15.488], [2.581, 0.048, 21.752], [10.798, 2.858, 17.1], [1.522, 1.871, 18.141], [7.831, 7.048, 21.748], [3.361, 8.641, 18.866], [1.222, 4.362, 16.24], [4.9, 8.783, 17.592], [3.997, 8.798, 21.268], [5.245, 5.296, 22.852], [6.718, 5.297, 21.461], [3.998, 5.3, 21.267], [8.724, 2.795, 17.082], [3.835, 4.028, 17.158], [1.14, 7.047, 23.275], [10.186, 3.398, 12.979], [3.015, -0.016, 19.636], [7.373, 1.806, 18.574], [2.869, 3.731, 19.619], [3.979, 1.213, 17.1], [1.14, 0.046, 23.275], [2.471, 7.092, 19.744], [6.39, 3.546, 23.273], [2.077, 9.168, 17.502], [9.869, -0.898, 17.396], [4.176, 2.591, 15.717], [4.654, 9.954, 15.848], [7.663, 3.806, 13.57], [1.538, 6.534, 14.984], [5.404, 4.251, 13.392], [2.334, 7.647, 13.467], [8.335, 1.5, 12.463], [4.909, 4.495, 19.391], [5.796, 3.518, 15.373], [2.685, 0.777, 11.72], [1.685, 5.43, 18.89], [3.052, 3.708, 14.613], [6.511, 8.945, 15.137], [10.257, 7.114, 18.328], [10.903, 0.444, 14.207], [4.038, 5.954, 13.875], [1.199, 9.396, 14.827], [7.83, 4.214, 15.659], [7.378, 6.396, 14.747], [5.472, 2.526, 18.899], [10.524, 4.293, 18.627], [9.206, 0.227, 14.746]]}, "run_times": ["melt and quench of 2 cells with the learned potential PET-MAD, 64 runs (166 atoms): 2,047 to 6,101 s each on 4 vCPUs (AMD EPYC, Intel Xeon).", "r²SCAN relaxation, 128 runs (166 atoms): 127 to 1,337 s each on 16 vCPUs (AMD EPYC, Intel Xeon).", "HSE06 single point, 4 runs (166 atoms): 655 to 1,292 s each on 16 vCPUs (AMD EPYC, Intel Xeon)."]}